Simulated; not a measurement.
{"formula": "CaCuScTe2Se", "space_group": "Cmcm", "property": "electric field gradients and quadrupole couplings", "method": {"name": "r²SCAN", "program": "dft", "known_error": "In our tests on 74 crystals, 83 quadrupole couplings of various elements lay typically 10% from the measured ones, and within 25% four times in five, though small ones can be far off."}, "notes": ["The gradients are for atoms at rest. Vzz is the tensor's principal value of largest size. A coupling is the size of eQVzz/h, for the isotope's tabulated quadrupole moment Q (Stone, IAEA, INDC(NDS)-0833, 2021).", "Spin–orbit coupling is left out, which can move the gradients at and beside Te. In our tests it moved some heavy elements' by next to nothing, and Bi's in Bi₂Se₃ by over half.", "The remaining notes are on the crystal's structure and ground state.", "r²SCAN puts Cu's and Ag's filled d levels too high, so such a compound's gap is typically 0.6 to 1.1 eV too narrow, and can close.", "With spin–orbit coupling a gap in r²SCAN is usually too narrow, so it needn't be nearer the real one than the gap without."], "caution": "Some of these results are doubtful; see the notes after them.", "structure": {"cell": {"a": 4.108, "b": 13.896, "c": 10.37}, "sites": [["Ca", "4c", 0, 0.2659, 0.25], ["Cu", "4c", 0, 0.5212, 0.25], ["Sc", "4a", 0, 0, 0], ["Te", "8f", 0, 0.357, 0.5606], ["Se", "4c", 0, 0.9244, 0.25]], "relaxed_in": "r²SCAN", "starting_structure": "a calculated one from the Open Quantum Materials Database"}, "values": {"sites": {"Ca": {"Vzz_1e21_V_per_m2": -0.67, "asymmetry": 0.54, "isotope": "43Ca", "quadrupole_coupling_size_MHz": 0.661, "highest_NQR_line_MHz": 0.137}, "Cu": {"Vzz_1e21_V_per_m2": -0.42, "asymmetry": 0.27, "Vzz_axis": "along a", "isotope": "63Cu", "quadrupole_coupling_size_MHz": 2.26, "highest_NQR_line_MHz": 1.14}, "Sc": {"Vzz_1e21_V_per_m2": -0.66, "asymmetry": 0.8, "isotope": "45Sc", "quadrupole_coupling_size_MHz": 3.51, "highest_NQR_line_MHz": 0.7}, "Te": {"Vzz_1e21_V_per_m2": 9.32, "asymmetry": 0.03}, "Se": {"Vzz_1e21_V_per_m2": 5.86, "asymmetry": 0.63}}}, "ground_state": {"method": "r²SCAN", "program": "dft", "energy_above_hull_meV_per_atom": 53, "magnetic_order": "none"}, "notes_on_the_results": {"notes": ["By Löwdin's projections, Cu's d orbitals hold 9.81 electrons, and dxy + dx²−y² − (dxz + dyz)/2 − dz² is −0.01, with z along the axis of Vzz. These counts move charge from anions to cations, so they compare only between sites with like neighbours, and to about 0.03 electron. A positive imbalance makes Vzz more positive, but uneven p orbitals, which aren't counted, often outweigh it.", "Where the asymmetry is near 1, Vzz's sign and axis say little."]}, "run_times": {"this_property": ["r²SCAN single point with electric field gradients (12 atoms, 144 k-points): 15 s on 4 vCPUs (AMD EPYC).", "r²SCAN single point (12 atoms, 144 k-points): 37 s on 4 vCPUs (AMD EPYC).", "Together these used 3.5 vCPU-minutes."]}}